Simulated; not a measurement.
{"kind": "a ferroelectric domain wall in a random alloy", "material": "Al₀.₈₇₅La₀.₁₂₅N", "phase": "wurtzite (P6₃mc), whose non-polar parent has flat hexagonal layers. That phase is assumed, and needn't be the stable one, nor switch in practice", "condition": "on its own relaxed lattice", "wall": "180° wall on (11-20), the armchair inversion boundary", "method": "Plane-wave PAW DFT at 0 K, with no applied field and no zero-point energy, in the DFT code, whose builds are named with the runs below. The main method is r²SCAN+rVV10, on whose forces the structures were relaxed. The periodic cell has 240 sites and two walls, and is 24 Å long. It holds one random arrangement (number 1), with the guests spread evenly over the planes, and its lattice is the single domain's, relaxed in the host's shape. The wall's energy is the mean of four walls, from two cells in which the domains have changed places, so that the alloy's local preference for either domain cancels. One wall was then put at four places, 1.6 Å apart, which climbing elastic bands join, with the wall held flat, so that all the rows of atoms in one plane reverse together. A wall that moves row by row meets lower barriers. The learned potential PET-MAD proposed starts and steps. It relaxed 6 shaken copies of each single domain, 11 of each place of the wall and several starting paths for each band, and DFT tried the lowest. A copy of a single domain in which a row had reversed wasn't counted, though in a rich alloy one can be lower. The values in r²SCAN, PBEsol, LDA and HSE06 are single points on the main method's structures, stretched as each one's lattice of the pure host is, which tend to agree better than separate relaxations would. In a rich alloy the pure host's stretch leaves the other methods under stress. The DFT code's energies are on a shifted 2×2×1 k-mesh, at a cutoff of 540 eV (510 in HSE06). Its search for lower electronic states was on for each of those points, which were closed shells, without spin.", "numerical_checks": "One arrangement in a small cell is only a sample. Along one series of AlScN the wall's energy strayed from a smooth trend by up to about 20%. Barriers hold only for the cell that is named, since in AlN eight lone defects' effects on one changed by 100% of their mean size, on average, in a cell of twice the area.", "series": ["The 180° wall on (11-20), the armchair inversion boundary, in AlN alloyed with La, in arrangement 1, changing the share of its Al that is replaced", "The 180° wall on (11-20), the armchair inversion boundary, in AlN with about 12% of its Al replaced, in arrangement 1, changing the guests"], "lab_check": "No measured barrier or binding energy was found, nor any directly measured wall energy, so those are unchecked. The main method met five of six marks on walls' structure and gap, which were set beforehand. At GaN's (10-10) wall one domain's Ga layers lie 7.5 pm along c from the other's N layers, against a measured 8 ± 1 (7% less), and the wall expands by 4.7 pm, against 0 ± 4, which is the miss (1.7% of the planes' spacing; Labat et al., doi:10.1021/acsnano.5b03857). That plane is lower than (11-20), as is seen. The gap there is unchanged within 0.4%, where luminescence suggests a fall of 0.55% (arXiv:1607.04036). That met its mark only barely, so small changes of a gap shouldn't be trusted. In GaN with 31% Sc, the steps between facing columns are 2% larger for the metals, and 15% smaller for N, than those imaged in a film that its authors modelled at that share (arXiv:2312.08645).", "wall_energy_mJ_per_m2": {"r²SCAN+rVV10": 268, "r²SCAN": 254, "PBEsol": 252, "LDA": 268, "HSE06": 252}, "mean_barrier_of_the_three_steps_in_both_directions_mJ_per_m2": {"r²SCAN+rVV10": 258, "r²SCAN": 258, "PBEsol": 235, "LDA": 248, "HSE06": 255}, "agreement": "The methods agree on the sign of the wall's energy, and span 6% of the largest value. The methods agree on the sign of the mean barrier to one step of the wall, and span 9% of the largest value.", "frame": "The wall lies in the xy plane, with the domain A above it and B below, and a step moves it upwards, so that B grows. From the non-polar parent, A's cations are shifted against its anions towards +x, and B's towards −x, and at a 90° wall both towards +z as well. A row is a line of atoms along x.", "steps": [{"band": 1, "cations_in_the_rows_that_reverse": {"Al": 7, "La": 1}, "barrier_upwards_and_downwards_eV": {"r²SCAN+rVV10": [2.288, 1.775], "r²SCAN": [2.281, 1.783], "PBEsol": [2.088, 1.617], "LDA": [2.178, 1.674], "HSE06": [2.238, 1.755]}}, {"band": 2, "cations_in_the_rows_that_reverse": {"Al": 7, "La": 1}, "barrier_upwards_and_downwards_eV": {"r²SCAN+rVV10": [1.054, 1.712], "r²SCAN": [1.067, 1.711], "PBEsol": [1.034, 1.567], "LDA": [1.063, 1.633], "HSE06": [1.065, 1.675]}}, {"band": 3, "cations_in_the_rows_that_reverse": {"Al": 7, "La": 1}, "barrier_upwards_and_downwards_eV": {"r²SCAN+rVV10": [2.407, 1.797], "r²SCAN": [2.412, 1.803], "PBEsol": [2.135, 1.656], "LDA": [2.223, 1.711], "HSE06": [2.375, 1.807]}}], "in_r²SCAN+rVV10": {"lattice_Å": {"a": 3.211, "c": 5.134}, "shift_between_the_domains_as_a_share_of_the_pure_host's": 1.026, "wall's_area_in_the_cell_Å2": 114.2, "pure_host's_wall_energy_mJ_per_m2": 299, "bonds_and_charges": {"about": "An ion's neighbours are the counter-ions within 1.27 times the mean of its three shortest bonds.", "in_a_single_domain": {"Al": {"ions_by_number_of_neighbours": {"4": 103, "5": 2}, "shortest_mean_longest_bond_Å": [1.797, 1.918, 2.435], "least_and_most_Bader_charge": [2.47, 2.51]}, "N": {"least_and_most_Bader_charge": [-2.51, -2.08]}, "La": {"ions_by_number_of_neighbours": {"4": 11, "5": 4}, "shortest_mean_longest_bond_Å": [2.25, 2.353, 2.894], "least_and_most_Bader_charge": [1.75, 1.84]}}, "within_2.9_Å_of_the_walls": {"Al": {"ions_by_number_of_neighbours": {"4": 54, "5": 2}, "shortest_mean_longest_bond_Å": [1.8, 1.913, 2.332], "least_and_most_Bader_charge": [2.47, 2.5]}, "N": {"least_and_most_Bader_charge": [-2.51, -2.06]}, "La": {"ions_by_number_of_neighbours": {"4": 5, "5": 3}, "shortest_mean_longest_bond_Å": [2.207, 2.357, 2.905], "least_and_most_Bader_charge": [1.73, 1.84]}}}}, "gap_on_the_k-mesh,_which_misses_Γ,_in_a_single_domain_and_with_the_walls_eV": {"r²SCAN+rVV10": [3.17, 3.1], "HSE06": [4.02, 3.94]}, "structure_in_r²SCAN+rVV10": {"about": "The atoms within 2.9 Å of the plane where the domains were joined, in Å.", "cell": [[10.268, 0.0, 0.0], [0.0, 11.122, 0.0], [-0.115, 3.02, 24.139]], "atoms": ["Al -0.328 4.563 -2.444", "Al 2.040 6.424 -2.300", "N 0.149 6.419 -2.315", "N 2.496 4.549 -2.431", "Al -0.335 10.090 -2.375", "Al 2.163 0.774 -2.463", "N 0.297 0.753 -2.514", "N 2.919 10.160 -2.405", "La 4.914 4.553 -2.387", "Al 7.538 6.456 -2.357", "N 5.712 6.593 -2.114", "N 7.992 4.596 -2.509", "Al 4.885 10.174 -2.507", "Al 7.538 0.846 -2.578", "N 5.664 0.742 -2.709", "N 8.041 10.103 -2.360", "Al 0.032 1.809 -0.922", "Al 1.981 3.691 -0.833", "N 0.093 3.727 -0.779", "N 2.268 1.807 -0.822", "Al -0.315 7.403 -0.786", "Al 2.283 9.128 -0.897", "N 0.327 9.170 -0.866", "N 2.844 7.308 -0.815", "La 4.695 1.777 -0.954", "Al 7.677 3.693 -0.815", "N 5.807 3.665 -0.492", "N 8.233 1.941 -1.209", "Al 4.790 7.415 -0.767", "Al 7.285 9.073 -0.891", "N 5.344 9.185 -0.953", "N 8.074 7.376 -0.820", "Al 0.469 10.037 0.832", "Al 2.542 0.753 0.862", "N 0.211 0.823 0.838", "N 2.337 9.985 0.770", "Al 0.293 4.651 0.896", "Al 2.951 6.376 0.845", "N -0.199 6.469 0.883", "N 2.242 4.615 0.812", "Al 5.347 9.952 0.802", "La 8.081 0.778 0.734", "N 4.565 0.493 0.845", "N 7.238 9.826 0.816", "Al 5.698 4.748 0.971", "Al 8.136 6.469 0.839", "N 4.880 6.448 0.842", "N 7.677 4.646 1.007", "Al 0.482 7.357 2.399", "Al 2.941 9.199 2.344", "N -0.308 9.166 2.358", "N 2.398 7.344 2.399", "Al 0.434 1.812 2.494", "Al 2.885 3.724 2.363", "N -0.153 3.654 2.475", "N 2.407 1.864 2.464", "Al 5.455 7.364 2.378", "Al 8.023 9.144 2.352", "N 4.840 9.149 2.440", "N 7.331 7.427 2.214", "La 5.396 1.784 2.544", "Al 8.200 3.616 2.541", "N 4.747 3.979 2.387", "N 7.747 1.847 2.688"]}, "run_times": ["r²SCAN+rVV10 relaxation of the unit cell, with starts or steps proposed by the learned potential PET-MAD, and its Berry phases (4 atoms): 26 s on 8 vCPUs (AMD EPYC).", "r²SCAN+rVV10 relaxations and elastic bands of a clean wall in the DFT code, with starts or steps proposed by the learned potential PET-MAD (60 atoms): 322 s on 8 vCPUs (AMD EPYC).", "r²SCAN+rVV10 single points, with a search for lower electronic states (60 atoms): 61 s on 8 vCPUs (AMD EPYC).", "r²SCAN+rVV10 relaxations of the alloy's two single domains, in the DFT code, with starts or steps proposed by the learned potential PET-MAD (240 atoms): 429 s on 16 vCPUs (AMD EPYC 9R45).", "r²SCAN+rVV10 relaxations of the alloy with the wall at one place, in the DFT code, with starts or steps proposed by the learned potential PET-MAD, 5 runs (240 atoms): 210 to 526 s each on 16 vCPUs (AMD EPYC 9R45, Intel Xeon, Intel Xeon 6975P-C).", "r²SCAN+rVV10 elastic bands of one step of the wall, in the DFT code, with starts or steps proposed by the learned potential PET-MAD, 3 runs (240 atoms): 1,257 to 5,626 s each on 16 vCPUs (AMD EPYC 9R45, Intel Xeon).", "r²SCAN+rVV10 single points, with a search for lower electronic states (240 atoms): 1,812 s on 16 vCPUs (Intel Xeon).", "r²SCAN relaxation of the unit cell, with starts or steps proposed by the learned potential PET-MAD, and its Berry phases (4 atoms): 22 s on 8 vCPUs (AMD EPYC).", "r²SCAN single points, with a search for lower electronic states (240 atoms): 507 s on 16 vCPUs (AMD EPYC).", "PBEsol relaxation of the unit cell, with starts or steps proposed by the learned potential PET-MAD, and its Berry phases (4 atoms): 20 s on 8 vCPUs (AMD EPYC).", "PBEsol single points, with a search for lower electronic states (240 atoms): 458 s on 16 vCPUs (Intel Xeon).", "LDA relaxation of the unit cell, with starts or steps proposed by the learned potential PET-MAD, and its Berry phases (4 atoms): 17 s on 8 vCPUs (AMD EPYC).", "LDA single points, with a search for lower electronic states (240 atoms): 377 s on 16 vCPUs (Intel Xeon).", "HSE06 relaxation of the unit cell, with starts or steps proposed by the learned potential PET-MAD (4 atoms): 19 s on 8 vCPUs (AMD EPYC).", "HSE06 single points, with a search for lower electronic states (240 atoms): 207 s on one H100."]}